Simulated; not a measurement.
{"formula": "CrAu6Al2", "space_group": "Fmmm", "property": "electric field gradients and quadrupole couplings", "method": {"name": "r²SCAN", "program": "dft", "known_error": "These runs use the DFT code's usual PAW data, as the ground state did."}, "notes": ["The gradients are for atoms at rest. Vzz is the tensor's principal value of largest size. A coupling is the size of eQVzz/h, for the isotope's tabulated quadrupole moment Q (Stone, IAEA, INDC(NDS)-0833, 2021). A site's number counts its element's sites in the structure's order.", "Spin–orbit coupling is left out, which can move the gradients at and beside Au. In our tests it moved some heavy elements' by next to nothing, and Bi's in Bi₂Se₃ by over half.", "The gradients are those of the magnetic state, whose order, uneven filling of the orbitals or slight distortion can give a site a gradient or an asymmetry that the structure's symmetry forbids. Where it makes a site's atoms differ, the largest is given. An NQR line leaves out the hyperfine field of that order, which would split it.", "The remaining notes are on the crystal's structure and ground state.", "r²SCAN puts the magnetic metals Cr, Fe and Co too low in energy beside many of their compounds, so one that has been made can seem unstable, most of all where that element is among its competing phases.", "r²SCAN can give a metal moments that are too large, or that the real one lacks, and can choose the wrong order."], "caution": "Some of these results are doubtful; see the notes after them.", "values": {"sites": {"Cr": {"Vzz_1e21_V_per_m2": -1.67, "asymmetry": 0.4, "isotope": "53Cr", "quadrupole_coupling_size_MHz": 6.06, "highest_NQR_line_MHz": 3.11}, "Au1": {"Vzz_1e21_V_per_m2": -14.5, "asymmetry": 0.8, "Vzz_axis": "along b (towards a neighbouring Au)", "isotope": "197Au", "quadrupole_coupling_size_MHz": 192, "highest_NQR_line_MHz": 106}, "Au2": {"Vzz_1e21_V_per_m2": -14.4, "asymmetry": 0.16, "Vzz_axis": "at 60° to its shortest bond (to Al)", "isotope": "197Au", "quadrupole_coupling_size_MHz": 190, "highest_NQR_line_MHz": 95.5}, "Al": {"Vzz_1e21_V_per_m2": -0.54, "asymmetry": 0.87, "isotope": "27Al", "quadrupole_coupling_size_MHz": 1.91, "highest_NQR_line_MHz": 0.517}}}, "structure": {"cell": {"a": 4.661, "b": 9.044, "c": 14.086}, "sites": [["Cr", "4a", 0, 0, 0], ["Au", "8h", 0, 0.3387, 0], ["Au", "16m", 0, 0.1536, 0.1709], ["Al", "8i", 0, 0, 0.342]], "relaxed_in": "r²SCAN", "starting_structure": "a calculated one from the Alexandria database"}, "ground_state": {"method": "r²SCAN", "program": "dft", "energy_above_hull_meV_per_atom": 2, "magnetic_order": "antiferromagnetic"}, "notes_on_the_results": {"notes": ["By Löwdin's projections in the DFT code, Au1's d orbitals hold 9.68 electrons, and dxy + dx²−y² − (dxz + dyz)/2 − dz² is +0.01, with z along the axis of Vzz; Au2's d orbitals hold 9.67 electrons, and dxy + dx²−y² − (dxz + dyz)/2 − dz² is +0.01, with z along the axis of Vzz. These counts move charge from anions to cations, so they compare only between sites with like neighbours, and to about 0.03 electron. A positive imbalance makes Vzz more positive, but uneven p orbitals, which aren't counted, often outweigh it.", "The gradient at Au1 and Au2 is less sure than the known error says. Those of linear gold(I) were 11 to 38% too small, and those of square-planar gold(III) up to 1.9 mm/s off, most of all where the measured one is near zero.", "At Cr and Al, a coarser mesh of k-points may change the gradient by up to a quarter, or by 0.04 × 10²¹ V/m² where it is small.", "Where the asymmetry is near 1, Vzz's sign and axis say little."]}, "run_times": {"this_property": ["r²SCAN single point with electric field gradients (18 atoms, 720 k-points, spin-polarised): 2.1 min on 16 vCPUs (Intel Xeon).", "r²SCAN single point with electric field gradients on a coarser k-mesh as a check (18 atoms, 324 k-points, spin-polarised): 74 s on 16 vCPUs (Intel Xeon).", "r²SCAN single point (18 atoms, 324 k-points, spin-polarised): 43 s on 16 vCPUs (Intel Xeon).", "Together these used 65 vCPU-minutes."]}}